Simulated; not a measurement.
{"formula": "Sr2CaSb2", "space_group": "P-3m1", "property": "refractive index and optical absorption", "method": {"name": "r²SCAN+rVV10 by independent particles, moved to HSE06's gap, without excitons, local fields, phonons or spin–orbit coupling", "program": "dft", "known_error": "In our tests on 54 crystals with direct gaps over 1.2 eV, it missed the refractive index measured below the gap by 3% on average, while Abbe numbers were about a quarter too high, and absorption near the edge was often only half the measured."}, "notes": ["If p, d or f levels of Sb form a band edge, spin–orbit coupling mixes them, which can brighten a weak or forbidden transition, though not one that parity forbids.", "The remaining notes are on the crystal's structure and ground state.", "Without spin–orbit coupling, a narrow gap in r²SCAN+rVV10 of a compound of Sb, Te, Hg or Tl can be too wide as well as too narrow."], "caution": "Some of these results are doubtful; see the notes after them.", "values": {"refractive_index_at_long_wavelengths": 2.98, "electronic_permittivity": 8.9, "refractive_index_at_589_nm": 3.58, "refractive_index_at_589_nm_by_polarisation": {"across c": 3.56, "along c": 3.64}, "birefringence_at_long_wavelengths": 0.093, "birefringence_at_589_nm": 0.085, "abbe_number": null, "onset_of_direct_absorption_at_1_per_μm_eV": 1.49, "onset_above_band_gap_eV": 0.59, "onset_of_direct_absorption_at_10_per_μm_eV": 1.88, "direct_absorption_at_589_nm_per_μm": 20, "efficiency_of_an_ideal_solar_cell_0.5_μm_thick_by_direct_absorption_percent": 17.3}, "structure": {"cell": {"a": 5.47, "c": 7.009}, "sites": [["Sr", "2d", "1/3", "2/3", 0.3087], ["Ca", "1a", 0, 0, 0], ["Sb", "2d", "1/3", "2/3", 0.794]], "relaxed_in": "r²SCAN+rVV10", "starting_structure": "a guess, made by putting other elements into another crystal's structure, and relaxing or resizing it with learned potentials"}, "ground_state": {"method": "r²SCAN+rVV10", "program": "dft", "energy_above_hull_meV_per_atom": 70, "magnetic_order": "none"}, "notes_on_the_results": {"notes": ["Every transition is moved up by 0.09 eV, which makes the least direct gap 1.19 eV, as in HSE06. The band gap in HSE06 is 0.89 eV, and without phonons nothing is absorbed between the two.", "The transition across r²SCAN+rVV10's least direct gap, at Γ, is weak: its Kane energy 2|p|²/m is 0.86 eV, as a mean over polarisations (0.00 across c and 2.6 along c). The first transition at that point whose mean Kane energy is 1 eV or more lies 0.29 eV higher.", "The polarisations' onsets lie close together: their spread, from where one reaches 1 per μm to where all do, is 0.06 eV.", "Up to 8 eV, the mean ε₂, smoothed by 0.1 eV, has peaks of 14 at 2.7 eV and 10 at 4.0 eV.", "Light of 589 nm lies above the direct gap, so the index there is the real part of a complex one, which we haven't tested and which can change fast with the wavelength. The mean index rises by 0.1800 from 656 to 486 nm, for an Abbe number of 14.3, which doesn't count, since the crystal absorbs at or near those wavelengths.", "Sunlight (AM1.5G) offers 52.1 mA/cm² above the band gap of 0.89 eV, of which a film 500 nm thick on a mirror, with no reflection at its front, absorbs 31.6 by direct transitions. With only the radiative loss of a perfect absorber with that gap, a film's efficiency would be 17.3%.", "The onsets share the error of HSE06's gap. In our tests on 27 semiconductors to which it gave under 1 eV, HSE06 missed the measured gap by 0.2 eV on average."]}, "run_times": {"this_property": ["HSE06 single point with band energies (5 atoms, 100 k-points, bands at 2 k-points): 16 s on 16 vCPUs (AMD EPYC).", "r²SCAN+rVV10 single point with independent-particle optics (5 atoms, 240 k-points, 77 bands, k·p interpolation between the k-points): 27 s on 4 vCPUs (AMD EPYC).", "r²SCAN+rVV10 single point with independent-particle optics (5 atoms, 240 k-points, 1 k-point for the optics, 25 empty bands): 12 s on 4 vCPUs (AMD EPYC).", "Together these used 6.9 vCPU-minutes."]}}